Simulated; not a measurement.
{"formula": "Ba2AlNpS6", "space_group": "Fm-3m", "property": "Mössbauer parameters", "of": {"nucleus": "237Np"}, "method": {"name": "r²SCAN", "program": "dft", "known_error": "In our tests its isomer shifts missed 6 measured ones by 6 mm/s on average, of a range of 92."}, "notes": ["The parameters are for atoms at rest. They are calculated with harder PAW data than usual. Velocities are for the γ ray of 59.54 keV.", "The isomer shift is against NpAl₂, from the density at the nucleus by a straight line that is fitted to the measured shifts of 6 sites. So few sites, of which only one is in a metal, make the known error itself unsure. The one of Np(VI) was missed by 16 mm/s when it was left out of the fit.", "The remaining notes are on the crystal's structure and ground state.", "A partly filled 5f shell has several states in r²SCAN, and a calculation can end in one that is up to 0.1 eV per atom above the lowest, with another gap and another ranking of the magnetic orders.", "The ground state's moments on neptunium are the spins alone, without the orbital moments that spin–orbit coupling brings. The real moments on neptunium, and their order, may be quite different, or they may vanish.", "r²SCAN puts the filled 5f levels of neptunium too high and the empty ones too low, which can close a gap, and then makes its magnetic order unreliable.", "r²SCAN can give a metal moments that are too large, or that the real one lacks, and can choose the wrong order."], "structure": {"cell": {"a": 9.92}, "sites": [["Ba", "8c", 0.25, 0.25, 0.25], ["Al", "4a", 0, 0, 0], ["Np", "4b", 0.5, 0.5, 0.5], ["S", "24e", 0.2411, 0, 0]], "relaxed_in": "r²SCAN", "starting_structure": "a calculated one from the Alexandria database"}, "values": {"sites": {"Np": {"isomer_shift_mm_per_s": -18, "quadrupole_coupling_mm_per_s": 0}}}, "ground_state": {"method": "r²SCAN", "program": "dft", "energy_above_hull_meV_per_atom": 126, "magnetic_order": "ferromagnetic"}, "notes_on_the_results": {"notes": ["No hyperfine field is given, since at Np it usually comes mostly from the 5f electrons' orbital moment, which needs spin–orbit coupling."]}, "run_times": {"this_property": ["r²SCAN single point with electric field gradients, 2 runs (10 atoms, spin-polarised, 800 eV cutoff): 32 s (9×9×9 k-mesh) and 74 s (12×12×12 k-mesh) on 16 vCPUs (Intel Xeon)."]}}